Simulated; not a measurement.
{"formula": "Ca2Fe2O5", "space_group": "Fmmm", "property": "relaxed structure and formation energy", "method": {"name": "r²SCAN+U (U = 2.5 eV on Fe)", "program": "dft", "known_error": "On oxides and halides with a U in our tests, it missed measured formation enthalpies by 0.03 eV per atom and volumes by 1% on average. Its competing phases and elements may have used any of our builds. Put on one zero, their energies agreed within 0.13 meV per atom in nine of ten, but about one magnetic run in fifty ended in another state."}, "notes": ["A learned potential took the relaxation's first steps, and DFT finished it. No distortion of lower symmetry was looked for, except any that an order of spins or orbitals brings, so the crystal may be unstable against one.", "The hull is built from a list of measured and predicted phases of these elements, in the same method. Most of those were relaxed by a learned potential and then loosely by DFT, which in a few left the potential's cell as it was.", "The energies of the metals with a U, and of O₂, F₂ and Cl₂, each have a shift that is fitted to measured formation enthalpies.", "A label such as Fe1 counts that element's sites, in the structure's order.", "The formation energy is relative to fcc Ca, Fe's fitted energy and O₂'s fitted energy.", "The relaxed crystal is itself among the listed phases, one from the Materials Project.", "Its gap is called direct or indirect in the zone of the magnetic cell, which is twice as large as the crystal's primitive cell and folds its bands.", "In our tests on oxides, the gap in r²SCAN with a U missed measured ones by 0.5 eV on average, and was about as often too wide as too narrow.", "r²SCAN+U can choose the wrong magnetic order, or give one to a crystal that really has none."], "structure": {"cell": {"a": 7.761, "b": 7.92, "c": 14.671}, "sites": [["Ca", "16m", 0, 0.2218, 0.1441], ["Fe", "8d", 0.25, 0, 0.25], ["Fe", "8g", 0.3177, 0, 0], ["O", "8f", 0.25, 0.25, 0.25], ["O", "8h", 0, 0.3305, 0], ["O", "8i", 0, 0, 0.2704], ["O", "16n", 0.2011, 0, 0.1093]], "relaxed_in": "r²SCAN+U (U = 2.5 eV on Fe)", "before_relaxation": {"source": "a calculated one from the Alexandria database", "space_group": "Fmmm", "cell": {"a": 7.889, "b": 8.016, "c": 14.837}, "sites": [["Ca", "16m", 0, 0.2202, 0.1436], ["Fe", "8d", 0.25, 0, 0.25], ["Fe", "8g", 0.3172, 0, 0], ["O", "8f", 0.25, 0.25, 0.25], ["O", "8h", 0, 0.3318, 0], ["O", "8i", 0, 0, 0.2713], ["O", "16n", 0.1979, 0, 0.109]]}}, "values": {"formation_energy_eV_per_atom": -2.434, "energy_above_hull_meV_per_atom": 18, "band_gap_eV": 1.99, "gap_is_direct": false, "least_direct_gap_eV": 2.14, "density_g_per_cm3": 4.0, "volume_Å3_per_atom": 12.53, "magnetic_order": "antiferromagnetic", "kind_of_order_is_decided_in_this_method": true, "net_moment_μB_per_formula_unit": 0.0, "dimensions_of_bonding": 3, "is_polar": false, "nearest_neighbours_Å": {"Fe–O": 1.84, "Ca–O": 2.28}, "neighbours": {"Ca": "7 O at 2.28 to 2.55 Å [2 more O at 3.24 Å]", "Fe1": "6 O (2 at 1.96, 2 at 1.98 and 2 at 2.10 Å) [FeO₆ octahedron]", "Fe2": "4 O (2 at 1.84 and 2 at 1.95 Å) [FeO₄, with angles of 87, 111 and 121°]", "O1 and O3": "2 Fe at 1.96 to 1.98 Å (162 to 180° apart) and 4 Ca at 2.50 to 2.55 Å", "O2": "2 Fe at 1.95 Å (93° apart) and 2 Ca at 2.28 Å", "O4": "2 Fe at 1.84 and 2.10 Å (140° apart) and 2 Ca at 2.40 Å"}, "shortest_distances_of_other_pairs_Å": {"Fe–Fe": 2.83, "Ca–Fe": 3.04, "Ca–Ca": 3.14}, "lowest_mixture_of_other_formulas": [{"formula": "CaFe2O4", "space_group": "Pnma", "share_of_atoms": 0.778, "formation_energy_eV_per_atom": -2.192, "structure_is_from": "the Materials Project"}, {"formula": "CaO", "space_group": "Fm-3m", "share_of_atoms": 0.222, "formation_energy_eV_per_atom": -3.293, "structure_is_from": "the Materials Project"}], "energy_above_that_mixture_meV_per_atom": 3}, "measured": ["Measured on Ca2Fe2O5 (Pnma): density 3.98 g/cm³.", "Measured on Ca2Fe2O5 (orthorhombic, Pnma): density 4026 kg/m³ (X-ray density).", "Measured on Ca2Fe2O5 (Pnma): density 4.01 g/cm³.", "Measured on Ca2Fe2O5 (Pnma): formation enthalpy -2140 kJ/mol, or -2.46 eV/atom (298 K, thermochemical tables).", "Measured on Ca2Fe2O5 (Pnma): formation enthalpy -2140 kJ/mol (298 K, thermochemical tables).", "Measured on Ca2Fe2O5 (Pnma): formation enthalpy -511.3 kcal/mol, or -2.4636 eV/atom (298 K).", "Measured on Ca2Fe2O5 (Pnma): volume 12.46 Å³/atom (300 K, diffraction).", "Measured on Ca2Fe2O5 (Pnma): volume 12.40 Å³/atom (diffraction).", "Measured on Ca2Fe2O5 (Pnma): volume 12.46 Å³/atom (diffraction)."], "notes_on_the_results": {"notes": ["Through its 7 O, Ca shares faces with 2 Ca and 2 Fe, edges with 2 Fe, and corners with 8 Ca and 4 Fe. Through its 6 O, Fe1 shares faces with 4 Ca, edges with 4 Ca, and corners with 6 Fe (Fe–O–Fe 140 to 180°). Through its 4 O, Fe2 shares an edge with 1 Fe, and corners with 8 Ca and 2 Fe (Fe–O–Fe 140°).", "The crystal lies 18 meV per atom above another structure of this formula, a measured one (COD 7229416) in space group Pnma. That structure has a formation energy of −2.452 eV per atom and 12.4 Å³ per atom, and is listed with 36 atoms in its primitive cell. On its own mesh of k-points, that structure's gap is 2.5 eV in r²SCAN+U (a full calculation may find another magnetic order, and a gap that differs by about 1 eV).", "Occupations of the d shells' natural orbitals, out of 1 for each spin, with U = 2.5 eV on Fe: Fe1, majority 1.00 × 3, 0.98 × 2 and minority 0.30, 0.25, 0.11, 0.10, 0.09; Fe2, majority 1.00 × 2, 0.99 × 2, 0.98 and minority 0.24, 0.23, 0.21, 0.14, 0.11."]}, "run_times": {"relaxation_and_ground_state": ["The learned potential PET-OMat, first guess at the structure, which DFT may not use (18 atoms): 11 s on 4 vCPUs (AMD EPYC).", "r²SCAN+U single point, 7 runs (18 atoms): from 15 s (36 k-points, spin-polarised) to 37 s (96 k-points, spin-polarised, light settings) on 4 vCPUs (AMD EPYC), summing to 2.5 min.", "r²SCAN+U single point, 14 runs (spin-polarised): from 9 s (18 atoms, 96 k-points, light settings) to 29 s (36 atoms, 100 k-points) on 16 vCPUs (AMD EPYC), summing to 3.8 min.", "r²SCAN+U search for the lowest filling of the orbitals (18 atoms, 12 k-points, spin-polarised, light settings): 45 s on 4 vCPUs (AMD EPYC).", "r²SCAN+U relaxation, 2 runs (spin-polarised): 16 s (18 atoms, 96 k-points, 5 steps) and 24 s (36 atoms, 18 k-points, 6 steps) on 16 vCPUs (AMD EPYC).", "r²SCAN+U single point with band energies, 2 runs (36 atoms, 100 k-points, spin-polarised): 24 s (bands at 9 k-points) and 41 s (bands at 35 k-points) on 16 vCPUs (AMD EPYC).", "Together these used 1.7 vCPU-hours."]}}